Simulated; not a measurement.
{"formula": "MnIrSi", "space_group": "Pnma", "property": "surface energy and work function", "of": {"face": "(1 0 1)", "termination": "MnSi, with Mn at 0.22 Å beneath it as cut"}, "method": {"name": "r²SCAN on a slab", "program": "dft", "known_error": "In our r²SCAN tests on four faces of Fe and Ni, work functions were 0.25 to 1.0 eV too low, and Fe's mean surface energy matched measurement; other magnets' are untested."}, "notes": ["The slab was started in the crystal's magnetic order, and no other was tried at the face.", "The surface stress is rough: in our test on one face of a metal, it went from 0.8 to 1.9 N/m with the mesh and the thickness.", "The moments are sizes, for each element's outermost atoms, however deep those lie. Each is within a sphere whose radius is about 0.4 of its atom's shortest bond, so a change in that bond at the face changes the value by that alone.", "The cut breaks 16.5 Mn–Ir (2.81 to 2.86 Å), 16.5 Mn–Si (2.68 to 2.72 Å), 13.7 Mn–Mn (3.13 to 3.31 Å) and 5.5 Ir–Si (2.34 Å) bonds per nm², for the two new faces together.", "The slab is bare and stoichiometric. A learned potential (PET-OMat) chose its cut and starting positions, from which r²SCAN relaxed it. A reconstruction may have been missed, and no other thickness was tried.", "The values leave out spin–orbit coupling.", "The remaining notes are on the crystal's structure and ground state.", "r²SCAN can give a metal moments that are too large, or that the real one lacks, and can choose the wrong order.", "r²SCAN's large moments on Mn made several metals' volumes over 5% too large in our tests."], "caution": "The crystal's structure or ground state is in some doubt; see the notes after the results.", "values": {"surface_energy_J_per_m2": 1.9, "work_function_eV": 4.33, "tensile_surface_stress_averaged_over_directions_N_per_m": 0.4, "outer_atoms_move_out_from_slab_middle_A": {"Mn": -0.15, "Si": 0.03}, "moment_within_spheres_of_topmost_atoms_μB": {"Mn": 3.93}, "their_moment_within_spheres_in_the_crystal_μB": {"Mn": 3.86}}, "structure": {"cell": {"a": 6.248, "b": 3.835, "c": 7.12}, "sites": [["Mn", "4c", 0.0239, 0.25, 0.1727], ["Ir", "4c", 0.1609, 0.25, 0.5604], ["Si", "4c", 0.2807, 0.25, 0.8717]], "relaxed_in": "r²SCAN", "starting_structure": "a calculated one from the Materials Project", "slab": {"atoms": 48, "thickness_A": 18.8, "surface_cell": {"a": 3.84, "b": 9.48, "gamma": 90.0}}}, "ground_state": {"method": "r²SCAN", "program": "dft", "energy_above_hull_meV_per_atom": 0, "magnetic_order": "antiferromagnetic"}, "notes_on_the_results": {"notes": ["The remaining notes are on the crystal's structure and ground state.", "In its magnetic order, a distortion shifts atoms by up to 0.01 Å, which is averaged out in the structure that is given."]}, "run_times": {"this_property": ["The learned potential PET-OMat, first guess at the structure, which DFT may not use (24 atoms): 12 s on 4 vCPUs (AMD EPYC).", "The learned potential PET-OMat, screening and relaxations of candidate slabs, 3 runs (at most 96 atoms): from 81 s (1 face) to 3.3 min (10 faces) on 16 vCPUs (AMD EPYC), summing to 6.8 min.", "r²SCAN relaxation in a fixed cell, 3 runs (48 atoms, spin-polarised, cell with vacuum): from 87 s (30 k-points, 6 steps) to 3.9 min (40 k-points, 5 steps) on 16 vCPUs (AMD EPYC), summing to 7.1 min.", "r²SCAN single point, 6 runs (spin-polarised): from 64 s (24 atoms, 630 k-points) to 4.3 min (48 atoms, 90 k-points, cell with vacuum) on 16 vCPUs (AMD EPYC), summing to 12 min.", "Together these used 7.1 vCPU-hours.", "These runs were for 3 cuts of its faces together."]}}